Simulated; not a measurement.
{"formula": "KCu3Te2", "space_group": "C2/m", "property": "electric field gradients and quadrupole couplings", "method": {"name": "r²SCAN", "program": "dft", "known_error": "In our tests on 74 crystals, 83 quadrupole couplings of various elements lay typically 10% from the measured ones, and within 25% four times in five, though small ones can be far off."}, "notes": ["The gradients are for atoms at rest. Vzz is the tensor's principal value of largest size. A coupling is the size of eQVzz/h, for the isotope's tabulated quadrupole moment Q (Stone, IAEA, INDC(NDS)-0833, 2021). A site's number counts its element's sites in the structure's order.", "Spin–orbit coupling is left out, which can move the gradients at and beside Te. In our tests it moved some heavy elements' by next to nothing, and Bi's in Bi₂Se₃ by over half.", "The remaining notes are on the crystal's structure and ground state.", "r²SCAN puts Cu's and Ag's filled d levels too high, so such a compound's gap is typically 0.6 to 1.1 eV too narrow, and can close."], "values": {"sites": {"K": {"Vzz_1e21_V_per_m2": -0.83, "asymmetry": 0.32, "isotope": "39K", "quadrupole_coupling_size_MHz": 1.22, "highest_NQR_line_MHz": 0.618}, "Cu1": {"Vzz_1e21_V_per_m2": 5.98, "asymmetry": 0.39, "Vzz_axis": "at 84° to its shortest bond (to Te)", "isotope": "63Cu", "quadrupole_coupling_size_MHz": 31.8, "highest_NQR_line_MHz": 16.3}, "Cu2": {"Vzz_1e21_V_per_m2": -2.12, "asymmetry": 0.47, "Vzz_axis": "along its bonds to Cu and Te", "isotope": "63Cu", "quadrupole_coupling_size_MHz": 11.3, "highest_NQR_line_MHz": 5.83}, "Cu3": {"Vzz_1e21_V_per_m2": -2.37, "asymmetry": 0.3, "Vzz_axis": "along its bonds to Cu and Te", "isotope": "63Cu", "quadrupole_coupling_size_MHz": 12.6, "highest_NQR_line_MHz": 6.39}, "Te1": {"Vzz_1e21_V_per_m2": 9.11, "asymmetry": 0.26}, "Te2": {"Vzz_1e21_V_per_m2": 14.2, "asymmetry": 0.4}}}, "structure": {"cell": {"a": 16.455, "b": 4.233, "c": 8.694, "beta": 111.02}, "sites": [["K", "4i", 0.1312, 0, 0.0438], ["Cu", "4i", 0.0863, 0, 0.4147], ["Cu", "4i", 0.3004, 0, 0.5227], ["Cu", "4i", 0.4173, 0, 0.4094], ["Te", "4i", 0.2034, 0, 0.6993], ["Te", "4i", 0.4782, 0, 0.7513]], "relaxed_in": "r²SCAN", "starting_structure": "a measured one from the Crystallography Open Database"}, "ground_state": {"method": "r²SCAN", "program": "dft", "energy_above_hull_meV_per_atom": 20, "magnetic_order": "none"}, "notes_on_the_results": {"notes": ["By Löwdin's projections, Cu1's d orbitals hold 9.84 electrons, and dxy + dx²−y² − (dxz + dyz)/2 − dz² is −0.05, with z along the axis of Vzz; Cu2's d orbitals hold 9.86 electrons, and dxy + dx²−y² − (dxz + dyz)/2 − dz² is +0.04, with z along the axis of Vzz; Cu3's d orbitals hold 9.85 electrons, and dxy + dx²−y² − (dxz + dyz)/2 − dz² is +0.03, with z along the axis of Vzz. These counts move charge from anions to cations, so they compare only between sites with like neighbours, and to about 0.03 electron. A positive imbalance makes Vzz more positive, but uneven p orbitals, which aren't counted, often outweigh it."]}, "run_times": {"this_property": ["r²SCAN single point with electric field gradients (12 atoms, 144 k-points): 29 s on 4 vCPUs (AMD EPYC).", "r²SCAN single point (12 atoms, 144 k-points): 40 s on 4 vCPUs (AMD EPYC).", "Together these used 4.6 vCPU-minutes."]}}